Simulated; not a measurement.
{"series": "Rh(C2H4)2(acac)* + O* → Rh(CH3C(O)CHC(CH2)O)(C2H4)2* + OH* (acac is acetylacetonate, C5H7O2) on Rh(211)", "what_changes": "the layer that covers the face", "about": "These values are gathered from the members' own records, and the series may have further members that aren't given here. A pair of members is compared in the methods that have both. The methods disagree on it if two put it in opposite orders, each by more than any stated margin, and it's otherwise too close to tell if one is within that margin. Signs are counted likewise. A percentage is null where the mean size is within the margin. Agreement between methods doesn't show that they're right.", "quantities": [{"quantity": "the top above the reactants, in eV", "methods_and_checks": ["Plane-wave PAW DFT. rev-vdW-DF2 made the structures and vibrations, from starts that learned potentials proposed, and r²SCAN+rVV10, optB88-vdW and RPBE are single points on those structures. optB88-vdW is close kin to rev-vdW-DF2, so their agreement shows little. RPBE has no dispersion, so it binds large fragments too weakly, to the slab and to each other. A star marks what is adsorbed. Energies are electronic, with no zero-point energy unless they say so. PET-MAD ran with D3 dispersion. A covered cell keeps its whole layer, and no barrier to getting through that is counted. Against 15 barriers of small molecules on Ru, Rh, Ir and NiAl, derived from measurements (three are those of functionals that match molecular beams, one of them RPBE), the mean absolute error was 0.41 eV (46% of the mean size) in rev-vdW-DF2, 0.50 (55%) in r²SCAN+rVV10, 0.35 (39%) in optB88-vdW and 0.16 (18%) in RPBE. On average rev-vdW-DF2 put the 7 from the gas 0.56 eV (77%) too low, the 5 splittings on the surface 0.29 eV (31%) too low and the 3 recombinations 0.28 eV (22%) too high. In rev-vdW-DF2, 29 differences between them of over 0.2 eV (0.87 on average) were 58% off, and 86% had the right sign. So rev-vdW-DF2 missed our pass mark (0.2 eV and 25%, with differences under 50% off and 85% right in sign). RPBE met it. Trends between faces are barely tested. No measured case had a halogen, a precursor or a large ligand, or was on Mo or a silicide. That check is of clean faces. Among spectators only two values were checked, water's binding among O on Ru and CO's barrier to burning among O on Rh (with 0.44 of a layer, against the measured 0.5), and the mean absolute error was 0.18 eV (20% of the mean size) in rev-vdW-DF2, 0.33 (37%) in r²SCAN+rVV10, 0.18 (21%) in optB88-vdW and 0.27 (30%) in RPBE. These are too few for a pass."], "members": [{"member": "none", "rev-vdW-DF2": 0.9, "r²SCAN+rVV10": 0.92, "optB88-vdW": 0.94, "RPBE": 1.05}, {"member": "O*, 14 in the cell, or 7.9 a nm²", "note": "Its own record lists doubts. ", "rev-vdW-DF2": 1.43, "r²SCAN+rVV10": 1.04, "optB88-vdW": 1.72, "RPBE": 2.91}], "agreement": {"margin": 0.05, "all methods but RPBE": {"on_each_member's_sign": {"agree": 2, "disagree": 0}, "on_each_pair's_order": {"agree": 1, "disagree": 0}}, "all methods": {"on_each_member's_sign": {"agree": 2, "disagree": 0}, "on_each_pair's_order": {"agree": 1, "disagree": 0}}, "r²SCAN+rVV10 against rev-vdW-DF2": {"on_each_member's_sign": {"agree": 2, "disagree": 0}, "on_each_pair's_order": {"agree": 1, "disagree": 0}, "mean_difference": -0.185, "mean_absolute_difference_as_percent_of_the_mean_size": 17.6, "mean_absolute_difference_in_changes_between_members_as_percent_of_their_mean_size": 77.4}, "optB88-vdW against rev-vdW-DF2": {"on_each_member's_sign": {"agree": 2, "disagree": 0}, "on_each_pair's_order": {"agree": 1, "disagree": 0}, "mean_difference": 0.165, "mean_absolute_difference_as_percent_of_the_mean_size": 14.2, "mean_absolute_difference_in_changes_between_members_as_percent_of_their_mean_size": 47.2}, "RPBE against rev-vdW-DF2": {"on_each_member's_sign": {"agree": 2, "disagree": 0}, "on_each_pair's_order": {"agree": 1, "disagree": 0}, "mean_difference": 0.815, "mean_absolute_difference_as_percent_of_the_mean_size": 70.0, "mean_absolute_difference_in_changes_between_members_as_percent_of_their_mean_size": 250.9}}}]}